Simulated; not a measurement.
{"formula": "Na3CrH7", "space_group": "Cm", "property": "refractive index and optical absorption", "method": {"name": "r²SCAN by independent particles, moved to HSE06's gap, without excitons, local fields, phonons or spin–orbit coupling", "program": "dft", "known_error": "We have no test on magnets, and in our tests on 54 other crystals with direct gaps over 1.2 eV, it missed the refractive index measured below the gap by 3% on average."}, "notes": ["In a magnet one shift for all transitions is crude, and those within an ion's own shell, which colour many such crystals, are missing.", "HSE06 can open a false gap in a magnetic chalcogenide, pnictide or intermetallic compound of V, Cr, Fe, Co or Ni that is really a metal, or make a real gap far too wide: in one of our tests three times the measured one.", "The onsets share the error of HSE06's gap. In our tests on 44 magnetic insulators of 3d metals, HSE06 missed the measured gap, mostly an edge of absorption, by 0.7 eV on average, and was usually too wide.", "The remaining notes are on the crystal's structure and ground state.", "r²SCAN can choose the wrong magnetic order, or give one to a crystal that really has none."], "caution": "The crystal's structure or ground state is in some doubt; see the notes after the results.", "structure": {"cell": {"a": 7.519, "b": 7.734, "c": 5.337, "beta": 133.93}, "sites": [["Na", "2a", 0, 0, 0], ["Na", "4b", 0.0214, 0.2566, 0.5096], ["Cr", "2a", 0.5173, 0, 0.9888], ["H", "2a", 0.259, 0, 0.9118], ["H", "2a", 0.3348, 0, 0.5474], ["H", "2a", 0.7008, 0, 0.4322], ["H", "4b", 0.2159, 0.3818, 0.0313], ["H", "4b", 0.4514, 0.2071, 0.9722]], "relaxed_in": "r²SCAN", "starting_structure": "a calculated one from the Alexandria database"}, "values": {"refractive_index_at_long_wavelengths": 1.76, "electronic_permittivity": 3.09, "refractive_index_at_589_nm": 1.79, "refractive_index_at_589_nm_by_polarisation": {"nearly perpendicular to the ab plane": 1.75, "along b": 1.82, "at 4° from a": 1.82}, "birefringence_at_long_wavelengths": 0.065, "birefringence_at_589_nm": 0.069, "abbe_number": 29, "onset_of_direct_absorption_at_1_per_μm_eV": 4.8, "onset_above_band_gap_eV": 0.28, "onset_of_direct_absorption_at_10_per_μm_eV": 5.77, "direct_absorption_at_589_nm_per_μm": 0, "efficiency_of_an_ideal_solar_cell_0.5_μm_thick_by_direct_absorption_percent": 0.0}, "ground_state": {"method": "r²SCAN", "program": "dft", "energy_above_hull_meV_per_atom": 34, "magnetic_order": "antiferromagnetic"}, "notes_on_the_results": {"notes": ["Every transition is moved up by 1.59 eV, which makes the least direct gap 4.55 eV, as in HSE06. The band gap in HSE06 is 4.51 eV, and without phonons nothing is absorbed between the two.", "The transition across r²SCAN's least direct gap is forbidden or nearly so: its Kane energy 2|p|²/m is under 0.01 eV. The first transition at that point whose mean Kane energy is 1 eV or more lies 1.26 eV higher.", "Some polarisation reaches 1 per μm at 4.78 eV, and at 4.98 eV all of them do, a spread of 0.20 eV. The first polarisation lies along b and the last along a, 90° apart.", "Up to 12 eV, the mean ε₂, smoothed by 0.1 eV, has peaks of 0.26 at 4.9 eV and 7.0 at 7.5 eV.", "The remaining notes are on the crystal's structure and ground state.", "Another structure of this formula, one built by analogy with a form of Na₃RuH₇, in space group P4_2/mnm, lies 18 meV per atom below the crystal.", "Without a U, the gap in r²SCAN of a compound with moments on an open d shell can be several times too narrow."]}, "run_times": {"this_property": ["HSE06 single point (22 atoms, 32 k-points, spin-polarised): 37 s on 16 vCPUs (Intel Xeon).", "r²SCAN single point with independent-particle optics (22 atoms, 180 k-points, 113 bands, k·p interpolation between the k-points, spin-polarised): 2.4 min on 16 vCPUs (Intel Xeon).", "r²SCAN single point with independent-particle optics (22 atoms, 180 k-points, 1 k-point for the optics, 42 empty bands, spin-polarised): 41 s on 16 vCPUs (Intel Xeon).", "Together these used 59 vCPU-minutes."]}}